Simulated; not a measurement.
{"formula": "ScZrCoRu", "space_group": "P4mm", "property": "Mössbauer parameters", "of": {"nucleus": "99Ru"}, "method": {"name": "r²SCAN", "program": "dft", "known_error": "In our tests its isomer shifts missed 11 measured ones by 0.06 mm/s on average, of a range of 1.9."}, "notes": ["The parameters are for atoms at rest. Velocities are for the γ ray of 89.4 keV. The coupling is eQVzz, for the excited level's tabulated quadrupole moment Q of +231 mb (Stone, IAEA, INDC(NDS)-0833, 2021).", "The hyperfine field rests on the calculated magnetic order, leaves out its orbital and dipolar parts, which can be as large, and isn't given as a value. In our tests on two oxides, with parallel spins, it was 0.9 and 2.9 times the measured one.", "The isomer shift is against Ru metal, from the density at the nucleus by a straight line that is fitted to the measured shifts of 11 sites. Four of those are complex ions, which we calculated in salts of our own choice. We haven't compared this nucleus's calculated couplings with measured ones.", "The gradients are those of the magnetic state, whose order, uneven filling of the orbitals or slight distortion can give a site a gradient or an asymmetry that the structure's symmetry forbids.", "The remaining notes are on the crystal's structure and ground state.", "r²SCAN puts the magnetic metals Cr, Fe and Co too low in energy beside many of their compounds, so one that has been made can seem unstable, most of all where that element is among its competing phases.", "r²SCAN can give a metal moments that are too large, or that the real one lacks, and can choose the wrong order."], "structure": {"cell": {"a": 3.21, "c": 6.405}, "sites": [["Sc", "1a", 0, 0, 0], ["Zr", "1a", 0, 0, 0.497], ["Co", "1b", 0.5, 0.5, 0.2531], ["Ru", "1b", 0.5, 0.5, 0.7443]], "relaxed_in": "r²SCAN", "starting_structure": "a calculated one from the Alexandria database"}, "values": {"sites": {"Ru": {"isomer_shift_mm_per_s": -0.02, "quadrupole_coupling_mm_per_s": 0.13, "Vzz_1e21_V_per_m2": 1.69, "asymmetry": 0, "Vzz_axis": "along c", "contact_hyperfine_field_T": null}}}, "ground_state": {"method": "r²SCAN", "program": "dft", "energy_above_hull_meV_per_atom": 13, "magnetic_order": "ferromagnetic"}, "notes_on_the_results": {"notes": ["At Ru the calculation gives a contact hyperfine field of −0.2 T, counted as positive along the crystal's net spin moment.", "By Löwdin's projections, Ru's d orbitals hold 7.51 electrons, and dxy + dx²−y² − (dxz + dyz)/2 − dz² is −0.02, with z along the axis of Vzz. These counts move charge from anions to cations, so they compare only between sites with like neighbours, and to about 0.03 electron. A positive imbalance makes Vzz more positive, but uneven p orbitals, which aren't counted, often outweigh it."]}, "run_times": {"this_property": ["r²SCAN single point with electric field gradients, 2 runs (4 atoms, spin-polarised): 69 s (5,832 k-points) and 2.1 min (15,000 k-points) on 16 vCPUs (AMD EPYC).", "r²SCAN single point (4 atoms, 3,600 k-points, spin-polarised): 1.8 min on 4 vCPUs (AMD EPYC).", "Together these used 59 vCPU-minutes."]}}